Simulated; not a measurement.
{"formula": "La3Mg3Pt2Au", "space_group": "P-62m", "property": "optical response and colour of a metal", "method": {"name": "r²SCAN", "program": "dft", "known_error": "In our tests on 21 metals, its reflectance near 633 nm missed the measured one by 4 percentage points in the median, but by 19 to 28 in copper, TiN and AuAl₂, and in an earlier test by 38 in VN."}, "notes": ["The spectrum is that of independent particles, without local fields or spin–orbit coupling. The free electrons' damping isn't calculated, but taken as 0.1 eV. The transitions between bands are smeared by 0.1 eV, and their lifetimes, which would smooth peaks and dips, are left out.", "A reflectance is a flat surface's at normal incidence, and the colour is that of its mirror reflection in daylight. They and ε are means over polarisations. The film is free-standing and has that mean ε, and the sunlight is AM1.5G. The sphere is far smaller than the wavelength, and a value for a range is a mean over photon energy. The dip is the lowest clear local minimum from 390 to 750 nm, and its place is only rough.", "r²SCAN misplaces the f levels of La, so the transitions from or to them are unreliable.", "The lowest plasmon is taken as the first energy at which ε₁ rises through zero with an ε₂ under 2, or under 5 if that zero is sharp. The strongest peak of energy loss can lie far higher. Over 8 eV ε₁ often grazes zero, so the plasmon can be many eV wide, and another zero could have counted. Its energy hasn't been tested against measurement."], "structure": {"cell": {"a": 7.726, "c": 4.18}, "sites": [["La", "3f", 0.4213, 0, 0], ["Mg", "3g", 0.7611, 0, 0.5], ["Pt", "2d", "1/3", "2/3", 0.5], ["Au", "1a", 0, 0, 0]], "relaxed_in": "r²SCAN", "starting_structure": "a calculated one from the Open Quantum Materials Database"}, "values": {"unscreened_plasma_energy_of_free_electrons_eV": 3.36, "least_unscreened_plasma_energy_over_polarisations_eV": 2.81, "polarisation_of_plasmon_and_onset": "along c", "lowest_plasmon_eV": 10.65, "interband_onset_eV": null, "reflectance_percent": {"450 nm": 44, "550 nm": 60, "633 nm": 63, "650 nm": 62}, "permittivity_at_633_nm": {"ε1": -8.0, "ε2": 18}, "dip_in_reflectance": {"wavelength_nm": 400, "reflectance_percent": 38}, "interband_ε2": {"0.5 eV": 85, "0.75 eV": 43, "1 eV": 35, "1.25 eV": 25, "1.5 eV": 23, "2 eV": 17, "3 eV": 8.0, "5 eV": 6.0}, "plasmonic_quality_−ε1/ε2_at_633_nm": 0.44, "colour_CIELAB": {"L*": 82, "a*": -3, "b*": 13, "C*": 14}, "sunlight_absorbed_by_an_opaque_piece_percent": 38, "daylight_through_a_10_nm_film_percent": 31, "width_of_hyperbolic_range_eV": 0.0, "absorption_of_a_small_sphere_in_water_um2_per_um3": {"400 to 700 nm": 24, "700 to 1350 nm": 5.6}, "mean_interband_ε2_from_800_to_2500_nm": 37}, "ground_state": {"method": "r²SCAN", "program": "dft", "energy_above_hull_meV_per_atom": 0, "magnetic_order": "none"}, "notes_on_the_results": {"notes": ["The free electrons' plasma energy is 3.36 eV (2.8 across c and 4.2 along c). The plasmon is given for light polarised along c, where the crystal conducts best. That polarisation's ε₁ first rises through zero at 2.57 eV, but with an ε₂ of 7.6 that is too damped to count as a plasmon. The lowest zero that is sharp, or has little loss, is the plasmon at 10.65 eV.", "Up to 8 eV, the mean ε₂ of the transitions between bands has a local peak of 9.9 at 3.4 eV. For light polarised along c, the ε₂ of the transitions between bands is already over 1 at 0.3 eV, the lowest energy that is looked at, so no onset is given. A clear window, in which it stays under 1 just above the plasmon, is looked for only where the plasmon lies under 5 eV.", "Between 0.5 and 5 eV, a small sphere of it in water absorbs with its most prominent peak at 3.00 eV, where its cross-section for each volume is 36 μm² per μm³ and ε is −1.3 + 7.6i for the polarisation that absorbs most. By 5 eV that cross-section has risen further, to 78. The sphere's plasmon needs ε₁ near −3.5 and a small ε₂.", "From 2.57 eV to 3.64 eV, ε₁ is negative for one polarisation and positive for another. But to count as hyperbolic it has to be larger in size than ε₂ in both, and no such range is 0.05 eV wide. Within that stretch it comes nearest at 2.80 eV, where ε is −2.7 + 7.7i across c and 2.5 + 9.1i along c."]}, "run_times": {"this_property": ["r²SCAN single point with independent-particle optics (9 atoms, 396 k-points, 168 bands, k·p interpolation between the k-points): 2.1 min on 4 vCPUs (AMD EPYC)."]}}